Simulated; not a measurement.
{"formula": "Ba(OH)I", "space_group": "Pnma", "property": "electric field gradients and quadrupole couplings", "method": {"name": "r²SCAN+rVV10", "program": "dft", "known_error": "In our tests on 74 crystals, 83 quadrupole couplings of various elements lay typically 10% from the measured ones, and within 25% four times in five, though small ones can be far off."}, "notes": ["The gradients are for atoms at rest. Vzz is the tensor's principal value of largest size. A coupling is the size of eQVzz/h, for the isotope's tabulated quadrupole moment Q (Stone, IAEA, INDC(NDS)-0833, 2021).", "Spin–orbit coupling is left out, which can move the gradients at and beside I. In our tests it moved some heavy elements' by next to nothing, and Bi's in Bi₂Se₃ by over half.", "Our tests had no ²H. Where water or a CH₃, NH₃ or NH₄ group turns, a measured coupling is an average, and can be far smaller.", "The remaining notes are on the crystal's structure and ground state.", "The gap in r²SCAN+rVV10 is typically 20 to 30% too narrow, by our tests.", "With spin–orbit coupling a gap in r²SCAN+rVV10 is usually too narrow, so it needn't be nearer the real one than the gap without."], "structure": {"cell": {"a": 7.981, "b": 4.481, "c": 11.002}, "sites": [["Ba", "4c", 0.1884, 0.25, 0.0813], ["O", "4c", 0.3676, 0.25, 0.4646], ["H", "4c", 0.285, 0.25, 0.4005], ["I", "4c", 0.4695, 0.25, 0.8195]], "relaxed_in": "r²SCAN+rVV10", "starting_structure": "a calculated one from the Materials Project"}, "values": {"sites": {"Ba": {"Vzz_1e21_V_per_m2": 11.9, "asymmetry": 0.67, "isotope": "137Ba", "quadrupole_coupling_size_MHz": 67.8, "highest_NQR_line_MHz": 36.3}, "O": {"Vzz_1e21_V_per_m2": 13.4, "asymmetry": 0.03, "isotope": "17O", "quadrupole_coupling_size_MHz": 8.29, "highest_NQR_line_MHz": 2.49}, "H": {"Vzz_1e21_V_per_m2": 4.52, "asymmetry": 0.0, "isotope": "2H", "quadrupole_coupling_size_MHz": 0.312, "highest_NQR_line_MHz": 0.235}, "I": {"Vzz_1e21_V_per_m2": -2.99, "asymmetry": 0.17, "Vzz_axis": "at 45° to the line to its nearest atom, an H", "isotope": "127I", "quadrupole_coupling_size_MHz": 49.7, "highest_NQR_line_MHz": 14.8}}}, "ground_state": {"method": "r²SCAN+rVV10", "program": "dft", "energy_above_hull_meV_per_atom": 0, "magnetic_order": "none"}, "notes_on_the_results": {"notes": ["By Löwdin's projections, I's p orbital along the axis of Vzz holds 1.81 electrons, and the two across it 1.79 each on average. These counts move charge from anions to cations, so they compare only between sites with like neighbours, and to about 0.03 electron. In our tests an imbalance of under 0.2 electron followed the gradient poorly."]}, "run_times": {"this_property": ["r²SCAN+rVV10 single point with electric field gradients (16 atoms, 108 k-points): 10 s on 16 vCPUs (AMD EPYC).", "r²SCAN+rVV10 single point (16 atoms, 108 k-points): 14 s on 16 vCPUs (AMD EPYC).", "Together these used 6.4 vCPU-minutes."]}}